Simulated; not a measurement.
{"material": "amorphous SiO₂/largely crystalline HfO₂ with an oxide layer of 50% Ta and 50% W, at 3.6×10¹⁴ cations/cm²", "family": "thinner and thicker dipole layers between amorphous silica and largely crystalline hafnia", "design": {"dopant": "W", "codopant": "Ta", "share": 50, "cations": 4}, "added_cations_1e14_per_cm2": {"Ta": 1.81, "W": 1.81}, "method": "Learned potentials made this structure. NEP89 quenched the two films, and PET-MAD relaxed them, and then, with every mass set to 25 u, melted the middle of the stack at 5000 K, held it at 3200 K for 4.5 ps, cooled it to 1400 K in 9 ps and then to 100 K, and relaxed it. r²SCAN at 500 eV (PAW, Γ point, dipole correction) then relaxed it for up to 12 steps, towards 0.12 eV/Å. Atoms tagged 0 stayed where the potentials put them, and those tagged 2 moved as one body. The undoped stacks' and crystalline oxides' values were calculated beforehand in the DFT code, with the same PAW files. A threshold shift is the vacuum step of a blank, which is the same stack with a layer of HfO₂, less this stack's. The blank's layer has as many cations as this one. What HSE06 adds to the blank is taken from a blank with eight. No cell was tested for whether bonds still join the silica to the hafnia.", "check_against_measurements": "At this dose the method failed its check. With La, Al and Y, mean shifts from the blank were 0.165 V off, where predicting no shift gives 0.166, though the three came out in the measured order. From the stack with no layer, which wasn't the check's zero, they were 0.05 V off. The measured values were interpolated or scaled from other doses, and the other elements and quantities are unchecked at this one. Measured with Ta alone, in other stacks: about +0.1 V from a cap of unknown dose (Sato et al., VLSI Symposium 2008). No measured shift was compared for W.", "limits": "There is no silicon channel, gate metal or fixed charge, and the layer was put at the interface by hand. The potentials have no explicit long-range electrostatics. PET-MAD's energies favour large dipoles more than r²SCAN's do, so it probably exaggerates differences between layers. The slab's free faces can set its gap. The melt's height is fixed by an assumed volume for each oxide, which the added thickness mostly repeats.", "note": "This is one small glass. Its step scatters from glass to glass by 0.6 to 1.2 V, depending on the layer, so only the mean of many is a prediction. A state's shares are as the DFT code divides it among the atoms, and another division would give other shares.", "zero_of_the_shifts": "The blank only adds HfO₂ to HfO₂, which should shift nothing, yet its vacuum step lies 0.21 ± 0.05 V from that of the stack with no layer, for an unknown cause. So the zero of these shifts is unsure by about that much, and those from the blank were mostly more negative than the measured ones. This layer's mean shift is negative from the blank and positive from the stack with no layer, so the calculation doesn't show which way it moves a threshold.", "threshold_shift_of_all_cells_V": {"mean": -0.165, "standard_error": 0.078, "cells": 126, "mean_from_the_stack_with_no_layer": 0.047}, "r2SCAN": {"vacuum_step_hafnia_less_silica_eV": -2.022, "slab_gap_eV": 3.58, "highest_filled_state_shares": {"O": 0.95, "Si": 0.0, "Hf": 0.05, "Ta": 0.0, "W": 0.0}, "lowest_empty_state_shares": {"O": 0.37, "Si": 0.01, "Hf": 0.03, "Ta": 0.14, "W": 0.45}, "threshold_shift_V": -0.453, "largest_force_left_eV_per_angstrom": 0.089, "dopants": {"Ta": {"effective_coordination_number": 4.86, "oxygen_bond_angstrom": 1.934, "share_of_its_oxygens_on_Si": 0.36, "share_of_its_oxygens_on_Hf": 0.45}, "W": {"effective_coordination_number": 4.64, "oxygen_bond_angstrom": 1.833, "share_of_its_oxygens_on_Si": 0.1, "share_of_its_oxygens_on_Hf": 0.5}}, "Si_O_Si_bridges": 43, "oxygens_on_one_Si": 10, "O_O_bonds": 0}, "structure_from_the_learned_potentials": {"cell_angstrom": [10.5, 10.5, 29.0], "elements": "O O O O O O Si Si Si O O O Si O Si Si Si Si O O O O O Si O O O Si O O Si O O O Si O O O Si O O Si O O O O O Si Si O Si O O O O O Si O O Si O Si O Si Si Si O O Si O O O O Hf Hf O Hf Hf O O Hf O O O Hf O O O O O O O Hf O Hf O O O O O Hf Hf O O O Hf Hf Hf O Hf O Hf O O O Hf O Hf O O O O O Hf O O O O O Hf O O Hf O Hf O O O Hf O O Hf Hf O Ta O O O O O O O W O O Ta W O O", "tags": "110011000000110100011000011101011011011011000001000010111000010101010111122221121222212121222121212221222112111121121212212111122212111111112212111111111111111", "positions_angstrom": [[1.153, 3.775, 14.764], [3.475, 5.497, 11.074], [2.245, 6.961, 6.284], [9.739, 0.756, 5.498], [0.93, 1.314, 11.466], [6.68, 10.137, 10.687], [4.377, 3.445, 7.066], [8.325, 4.834, 6.846], [2.793, 5.748, 7.213], [3.972, 4.904, 6.434], [1.731, 2.239, 9.136], [9.006, 8.667, 5.826], [2.834, 10.215, 13.571], [2.207, 9.699, 12.098], [6.05, 4.673, 9.074], [7.581, 0.364, 11.826], [5.438, 9.182, 6.902], [8.047, 7.608, 6.623], [8.058, 1.578, 7.269], [2.985, 2.994, 11.242], [3.931, 7.977, 10.743], [2.16, 9.079, 8.035], [0.265, 2.458, 7.074], [9.608, 6.411, 8.857], [4.755, 3.789, 8.626], [7.0, 3.763, 9.992], [4.291, 9.572, 13.061], [0.104, 10.422, 11.436], [3.973, 8.956, 6.227], [8.351, 4.199, 12.068], [6.451, 1.424, 7.146], [7.06, 1.902, 11.979], [3.328, 4.234, 13.458], [10.213, 9.863, 7.705], [9.791, 4.839, 11.62], [0.39, 3.803, 10.978], [1.187, 9.284, 5.627], [5.608, 6.09, 9.715], [3.857, 4.176, 11.945], [9.506, 5.06, 7.959], [9.533, 5.976, 10.44], [4.919, 7.873, 16.69], [5.422, 9.258, 8.545], [1.712, 4.614, 7.684], [3.032, 2.526, 6.952], [6.487, 8.022, 6.496], [5.645, 2.652, 6.434], [4.06, 6.543, 9.993], [9.346, 2.083, 6.408], [3.34, 6.514, 8.525], [2.411, 8.58, 6.499], [6.914, 4.845, 7.693], [5.759, 3.187, 17.666], [8.411, 7.38, 8.232], [0.498, 9.474, 10.172], [9.068, 0.384, 11.198], [1.499, 2.619, 10.713], [0.404, 7.352, 8.628], [8.251, 6.157, 5.909], [1.647, 2.975, 7.707], [6.047, 0.08, 6.343], [3.724, 9.384, 11.488], [5.942, 1.275, 8.679], [6.978, 3.458, 11.582], [10.173, 9.781, 6.084], [5.563, 10.48, 9.59], [8.738, 3.546, 5.924], [4.178, 0.054, 10.458], [0.667, 8.96, 8.649], [5.484, 3.974, 12.023], [10.42, 9.718, 12.952], [3.701, 8.856, 17.326], [8.74, 7.272, 18.917], [2.05, 4.462, 21.97], [9.047, 4.456, 21.976], [0.298, 0.32, 21.678], [0.303, 7.045, 23.071], [7.292, 8.662, 19.168], [5.52, 9.391, 19.881], [7.301, 5.571, 21.691], [9.172, 0.489, 17.771], [7.301, 0.322, 21.685], [5.552, 5.901, 23.502], [0.282, 3.042, 21.487], [3.799, 1.792, 23.071], [7.328, 5.006, 17.981], [2.048, 0.652, 23.488], [1.992, 3.902, 19.842], [5.547, 3.09, 23.456], [2.044, 9.172, 19.707], [2.058, 8.345, 23.434], [3.817, 8.294, 21.483], [0.294, 1.793, 23.07], [4.587, 6.335, 16.379], [3.808, 7.047, 23.07], [9.086, 4.289, 19.801], [9.054, 8.342, 23.448], [0.263, 4.089, 17.862], [2.054, 5.905, 23.494], [2.042, 3.092, 23.437], [5.553, 9.707, 21.966], [0.163, 8.367, 19.263], [9.05, 0.647, 23.496], [3.803, 0.322, 21.676], [5.558, 8.343, 23.446], [7.251, 2.97, 19.23], [7.406, 9.633, 15.138], [5.553, 4.456, 21.979], [3.621, 4.035, 17.854], [4.122, 2.641, 19.369], [3.556, 6.42, 18.98], [5.269, 5.305, 18.012], [5.545, 0.647, 23.494], [2.965, 1.346, 13.602], [3.228, 1.009, 18.727], [7.297, 1.793, 23.078], [5.814, 1.72, 19.721], [9.049, 9.706, 21.969], [1.979, 9.79, 14.896], [9.056, 5.9, 23.5], [3.807, 3.043, 21.49], [0.578, 1.244, 18.216], [3.805, 5.569, 21.686], [2.121, 0.161, 17.368], [8.845, 8.222, 14.868], [5.524, 4.373, 19.875], [0.381, 9.324, 17.486], [9.041, 3.09, 23.454], [7.295, 3.04, 21.493], [2.051, 9.711, 21.963], [9.087, 9.67, 19.714], [0.3, 5.568, 21.685], [3.87, 8.341, 19.364], [8.92, 1.756, 19.458], [0.166, 2.842, 19.418], [7.631, 9.662, 17.481], [1.77, 5.72, 16.209], [4.67, 2.94, 15.377], [2.038, 5.204, 18.146], [5.786, 7.54, 18.157], [0.297, 8.293, 21.485], [7.306, 7.047, 23.078], [9.225, 5.499, 18.092], [7.307, 8.291, 21.488], [10.445, 9.143, 14.71], [6.486, 0.93, 15.34], [0.608, 6.526, 18.774], [2.327, 1.693, 16.179], [5.781, 8.604, 15.586], [7.906, 2.07, 17.265], [9.448, 0.077, 15.655], [0.772, 7.364, 14.559], [6.44, 2.593, 15.983], [7.472, 10.069, 13.214], [10.392, 5.4, 13.049], [2.884, 2.824, 14.751], [0.489, 5.548, 14.889], [7.323, 3.695, 15.035], [9.575, 5.57, 15.957]]}, "structure_after_r2SCAN": {"cell_angstrom": [10.5, 10.5, 29.0], "elements": "O O O O O O Si Si Si O O O Si O Si Si Si Si O O O O O Si O O O Si O O Si O O O Si O O O Si O O Si O O O O O Si Si O Si O O O O O Si O O Si O Si O Si Si Si O O Si O O O O Hf Hf O Hf Hf O O Hf O O O Hf O O O O O O O Hf O Hf O O O O O Hf Hf O O O Hf Hf Hf O Hf O Hf O O O Hf O Hf O O O O O Hf O O O O O Hf O O Hf O Hf O O O Hf O O Hf Hf O Ta O O O O O O O W O O Ta W O O", "tags": "110011000000110100011000011101011011011011000001000010111000010101010111122221121222212121222121212221222112111121121212212111122212111111112212111111111111111", "positions_angstrom": [[1.106, 3.654, 14.417], [3.514, 5.536, 11.048], [2.245, 6.961, 6.284], [9.739, 0.756, 5.498], [1.076, 1.29, 11.492], [6.885, 10.102, 10.512], [4.377, 3.445, 7.066], [8.325, 4.834, 6.846], [2.793, 5.748, 7.213], [3.972, 4.904, 6.434], [1.731, 2.239, 9.136], [9.006, 8.667, 5.826], [2.973, 10.241, 13.5], [2.338, 9.666, 12.069], [6.05, 4.673, 9.074], [7.706, 0.355, 11.683], [5.438, 9.182, 6.902], [8.047, 7.608, 6.623], [8.058, 1.578, 7.269], [2.99, 3.056, 11.246], [4.041, 7.995, 10.71], [2.16, 9.079, 8.035], [0.265, 2.458, 7.074], [9.608, 6.411, 8.857], [4.755, 3.789, 8.626], [7.008, 3.751, 9.969], [4.432, 9.599, 13.042], [0.213, 10.421, 11.451], [3.973, 8.956, 6.227], [8.377, 4.135, 12.027], [6.451, 1.424, 7.146], [7.07, 1.842, 11.896], [3.368, 4.39, 13.43], [10.213, 9.863, 7.705], [9.777, 4.785, 11.511], [0.368, 3.748, 10.897], [1.187, 9.284, 5.627], [5.643, 6.099, 9.699], [3.892, 4.228, 11.922], [9.506, 5.06, 7.959], [9.492, 5.96, 10.41], [5.064, 7.765, 16.306], [5.422, 9.258, 8.545], [1.712, 4.614, 7.684], [3.032, 2.526, 6.952], [6.487, 8.022, 6.496], [5.645, 2.652, 6.434], [4.103, 6.563, 9.961], [9.346, 2.083, 6.408], [3.34, 6.514, 8.525], [2.411, 8.58, 6.499], [6.914, 4.845, 7.693], [5.881, 3.1, 17.328], [8.411, 7.38, 8.232], [0.553, 9.464, 10.178], [9.219, 0.488, 11.174], [1.533, 2.612, 10.704], [0.404, 7.352, 8.628], [8.251, 6.157, 5.909], [1.647, 2.975, 7.707], [6.047, 0.08, 6.343], [3.857, 9.378, 11.48], [5.942, 1.275, 8.679], [6.99, 3.414, 11.548], [10.173, 9.781, 6.084], [5.649, 10.469, 9.568], [8.738, 3.546, 5.924], [4.333, 0.082, 10.515], [0.667, 8.96, 8.649], [5.504, 3.941, 12.002], [10.571, 9.699, 12.95], [3.859, 8.752, 16.936], [8.893, 7.211, 18.485], [2.201, 4.392, 21.566], [9.198, 4.385, 21.572], [0.449, 0.25, 21.274], [0.454, 6.975, 22.667], [7.425, 8.565, 18.799], [5.659, 9.306, 19.49], [7.452, 5.5, 21.287], [9.224, 0.472, 17.441], [7.452, 0.251, 21.281], [5.703, 5.831, 23.098], [0.433, 2.972, 21.083], [3.95, 1.722, 22.667], [7.473, 4.918, 17.605], [2.199, 0.582, 23.084], [2.145, 3.788, 19.456], [5.698, 3.02, 23.052], [2.175, 9.114, 19.247], [2.209, 8.275, 23.03], [3.968, 8.224, 21.079], [0.445, 1.723, 22.666], [4.744, 6.23, 15.984], [3.959, 6.977, 22.666], [9.241, 4.219, 19.431], [9.204, 8.272, 23.044], [0.403, 3.969, 17.502], [2.205, 5.835, 23.09], [2.192, 3.022, 23.033], [5.704, 9.637, 21.562], [0.303, 8.29, 18.82], [9.2, 0.577, 23.092], [3.953, 0.251, 21.272], [5.709, 8.273, 23.042], [7.394, 2.936, 18.867], [7.556, 9.55, 14.885], [5.704, 4.386, 21.575], [3.763, 3.949, 17.468], [4.288, 2.544, 18.966], [3.692, 6.343, 18.596], [5.406, 5.213, 17.605], [5.695, 0.577, 23.09], [3.046, 1.371, 13.473], [3.463, 0.888, 18.326], [7.448, 1.723, 22.674], [5.978, 1.66, 19.367], [9.2, 9.636, 21.565], [2.178, 9.835, 14.863], [9.207, 5.83, 23.096], [3.958, 2.972, 21.086], [0.69, 1.024, 17.947], [3.956, 5.499, 21.282], [2.268, 0.072, 17.015], [9.018, 8.136, 14.823], [5.672, 4.325, 19.489], [0.552, 9.113, 16.95], [9.191, 3.02, 23.05], [7.446, 2.97, 21.089], [2.202, 9.641, 21.559], [9.236, 9.582, 19.319], [0.45, 5.498, 21.281], [4.014, 8.264, 18.957], [9.051, 1.709, 19.124], [0.32, 2.727, 19.036], [7.699, 9.645, 17.172], [2.014, 5.491, 15.855], [4.787, 2.855, 15.072], [2.182, 5.103, 17.808], [5.932, 7.445, 17.778], [0.448, 8.222, 21.081], [7.456, 6.977, 22.674], [9.367, 5.41, 17.732], [7.458, 8.221, 21.084], [10.613, 9.049, 14.721], [6.58, 0.83, 15.049], [0.747, 6.438, 18.402], [2.377, 1.772, 16.027], [5.949, 8.484, 15.225], [8.025, 2.047, 16.934], [9.519, 0.09, 15.416], [0.994, 7.318, 14.408], [6.535, 2.509, 15.63], [7.618, 9.943, 12.992], [10.444, 5.446, 12.852], [2.916, 2.853, 14.586], [0.641, 5.482, 14.603], [7.429, 3.592, 14.665], [9.726, 5.524, 15.662]]}, "run_times": ["melt and quench of 2 cells with the learned potential PET-MAD, 64 runs (159 atoms): 2,509 to 5,052 s each on 4 vCPUs (AMD EPYC, Intel Xeon).", "r²SCAN relaxation, 128 runs (159 atoms): 104 to 680 s each on 16 vCPUs (AMD EPYC, Intel Xeon).", "HSE06 single point, 4 runs (159 atoms): 399 to 726 s each on 16 vCPUs (AMD EPYC)."]}